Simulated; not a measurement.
{"material": "amorphous ScYO₃ on 4H-SiC", "family": "amorphous insulators on GaN and silicon carbide", "design": {"channel": "4H-SiC", "host": "Y", "guest": "Sc", "share": 0.5, "nitrogen": 0}, "what": "one periodic stack of amorphous ScYO₃ and 4H-SiC(0001), with two interfaces", "formula": "Sc19Y19C120H24O69Si120", "method": "Quenched from the melt with the learned potential PET-MAD, and partly relaxed in r²SCAN with the channel's inner planes held. The barriers use this stack's line-up, HSE06 edges for the channel, and dielectric-dependent PBE0 edges for the vibrating glass. The channel is two mirrored halves, whose backs are capped with hydrogen and face each other across a gap.", "check_against_measurements": {"summary": "Barriers for holes were compared with 18 photoemission values from three groups, mostly of simple oxides on GaN. A change of insulator within one group's values was 0.63 eV off, against 1.03 eV for predicting no change, but among the metal oxides alone it was hardly better than predicting no change. Barriers for electrons failed the same check (1.6 eV off, no better than no change), and oxynitrides, the interface's own dipole and the other properties are unchecked.", "properties": {"barrier for holes": {"bar": "missed, with an error in a change of 0.63 eV, where 0.5 was allowed and predicting no change gives 1.03", "least_change_taken_as_resolved": "0.65 eV"}}, "failed": {"barrier for electrons": "an error in a change of 1.63 eV, against a bar of 0.50 and 1.60 for predicting no change"}}, "known_limit": "Against 12 measured cases on GaN and SiC, ten of this method's conduction edges were within about 0.8 eV, as often high as low. MgO's was about 3 eV too low, and that of an oxide of Al and Ti 1.5 eV too high. So a change in the barrier for electrons between insulators was no better than predicting none.", "caveats": ["By our own rule, a cell is partly crystallised if its cations' strongest Bragg peak is over half a perfect crystal's. Glassy ones have 0.15 to 0.4 of it, and some lie between.", "The hybrid's gaps of these glasses can miss those of real films by about 2 eV either way. Silica's is 9.9 eV against a measured 8.9 (Afanas'ev and Stesmans, 2000), and MgO's barriers on GaN are 2.3 eV for holes and 0.1 for electrons, against a measured 1.2 and 2.8 (Supardan and colleagues, 2019)."], "quench_ps": 13.8, "partly_crystallised": false, "strongest_bragg_peak_of_the_cations": 0.314, "barriers_ev": {"electrons": 0.413, "holes": 2.331}, "r2scan_gap_at_one_k_point_ev": 2.588, "largest_force_left_ev_angstrom": 0.097, "structure_from_learned_potential": {"lattice_angstrom": [[9.228, 5.328, 0.0], [-9.228, 5.328, 0.0], [0.0, 0.0, 44.305]], "sites_fractional": [["Si", 0.0034, 0.497, 0.6186], ["Si", 0.1609, 0.8336, 0.6188], ["Si", 0.99, 0.9916, 0.619], ["Si", 0.1682, 0.3295, 0.6199], ["Si", 0.33, 0.6732, 0.6187], ["Si", 0.3341, 0.1628, 0.62], ["Si", 0.5002, 0.4992, 0.62], ["Si", 0.6581, 0.8293, 0.6187], ["Si", 0.5054, 0.002, 0.6179], ["Si", 0.6691, 0.3316, 0.6193], ["Si", 0.8338, 0.6632, 0.6179], ["Si", 0.8378, 0.1672, 0.6189], ["C", 0.163, 0.6672, 0.6042], ["C", 0.3343, 0.9986, 0.605], ["C", 0.1649, 0.161, 0.6059], ["C", 0.3335, 0.5017, 0.6063], ["C", 0.4976, 0.8334, 0.6034], ["C", 0.5002, 0.3319, 0.6058], ["C", 0.6656, 0.6643, 0.605], ["C", 0.8278, 0.9967, 0.6046], ["C", 0.6709, 0.1684, 0.6043], ["C", 0.8347, 0.4968, 0.6047], ["C", 0.9959, 0.8309, 0.6036], ["C", 0.0039, 0.3318, 0.6043], ["Si", 0.1659, 0.6668, 0.5618], ["Si", 0.3334, 0.9998, 0.5621], ["Si", 0.1663, 0.1655, 0.5625], ["Si", 0.3334, 0.5004, 0.5626], ["Si", 0.4996, 0.8334, 0.5614], ["Si", 0.4999, 0.3331, 0.5623], ["Si", 0.6663, 0.6662, 0.562], ["Si", 0.8322, 0.9994, 0.562], ["Si", 0.6676, 0.1672, 0.5618], ["Si", 0.8336, 0.4993, 0.5619], ["Si", 0.9993, 0.833, 0.5615], ["Si", 0.0009, 0.3331, 0.5618], ["C", 0.1667, 0.5, 0.5476], ["C", 0.3333, 0.8333, 0.5476], ["C", 0.1667, 1.0, 0.5476], ["C", 0.3333, 0.3333, 0.5476], ["C", 0.5, 0.6667, 0.5476], ["C", 0.5, 0.1667, 0.5476], ["C", 0.6667, 0.5, 0.5476], ["C", 0.8333, 0.8333, 0.5476], ["C", 0.6667, 1.0, 0.5476], ["C", 0.8333, 0.3333, 0.5476], ["C", 0.0, 0.6667, 0.5476], ["C", 0.0, 0.1667, 0.5476], ["Si", 0.1667, 0.5, 0.5049], ["Si", 0.3333, 0.8333, 0.5049], ["Si", 0.1667, 1.0, 0.5049], ["Si", 0.3333, 0.3333, 0.5049], ["Si", 0.5, 0.6667, 0.5049], ["Si", 0.5, 0.1667, 0.5049], ["Si", 0.6667, 0.5, 0.5049], ["Si", 0.8333, 0.8333, 0.5049], ["Si", 0.6667, 1.0, 0.5049], ["Si", 0.8333, 0.3333, 0.5049], ["Si", 0.0, 0.6667, 0.5049], ["Si", 0.0, 0.1667, 0.5049], ["C", 0.1667, 0.6667, 0.4906], ["C", 0.3333, 0.0, 0.4906], ["C", 0.1667, 0.1667, 0.4906], ["C", 0.3333, 0.5, 0.4906], ["C", 0.5, 0.8333, 0.4906], ["C", 0.5, 0.3333, 0.4906], ["C", 0.6667, 0.6667, 0.4906], ["C", 0.8333, 0.0, 0.4906], ["C", 0.6667, 0.1667, 0.4906], ["C", 0.8333, 0.5, 0.4906], ["C", 0.0, 0.8333, 0.4906], ["C", 0.0, 0.3333, 0.4906], ["Si", 0.1667, 0.6667, 0.448], ["Si", 0.3333, 0.0, 0.448], ["Si", 0.1667, 0.1667, 0.448], ["Si", 0.3333, 0.5, 0.448], ["Si", 0.5, 0.8333, 0.448], ["Si", 0.5, 0.3333, 0.448], ["Si", 0.6667, 0.6667, 0.448], ["Si", 0.8333, 0.0, 0.448], ["Si", 0.6667, 0.1667, 0.448], ["Si", 0.8333, 0.5, 0.448], ["Si", 0.0, 0.8333, 0.448], ["Si", 0.0, 0.3333, 0.448], ["C", 1.0, 0.5, 0.434], ["C", 0.1667, 0.8333, 0.434], ["C", 0.0, 0.0, 0.434], ["C", 0.1667, 0.3333, 0.434], ["C", 0.3333, 0.6667, 0.434], ["C", 0.3333, 0.1667, 0.434], ["C", 0.5, 0.5, 0.434], ["C", 0.6667, 0.8333, 0.434], ["C", 0.5, 1.0, 0.434], ["C", 0.6667, 0.3333, 0.434], ["C", 0.8333, 0.6667, 0.434], ["C", 0.8333, 0.1667, 0.434], ["Si", 1.0, 0.5, 0.3912], ["Si", 0.1667, 0.8333, 0.3912], ["Si", 0.0, 0.0, 0.3912], ["Si", 0.1667, 0.3333, 0.3912], ["Si", 0.3333, 0.6667, 0.3912], ["Si", 0.3333, 0.1667, 0.3912], ["Si", 0.5, 0.5, 0.3912], ["Si", 0.6667, 0.8333, 0.3912], ["Si", 0.5, 1.0, 0.3912], ["Si", 0.6667, 0.3333, 0.3912], ["Si", 0.8333, 0.6667, 0.3912], ["Si", 0.8333, 0.1667, 0.3912], ["C", 0.1667, 0.6667, 0.377], ["C", 0.3333, 0.0, 0.377], ["C", 0.1667, 0.1667, 0.377], ["C", 0.3333, 0.5, 0.377], ["C", 0.5, 0.8333, 0.377], ["C", 0.5, 0.3333, 0.377], ["C", 0.6667, 0.6667, 0.377], ["C", 0.8333, 0.0, 0.377], ["C", 0.6667, 0.1667, 0.377], ["C", 0.8333, 0.5, 0.377], ["C", 0.0, 0.8333, 0.377], ["C", 0.0, 0.3333, 0.377], ["H", 0.1667, 0.6667, 0.3528], ["H", 0.3333, 0.0, 0.3528], ["H", 0.1667, 0.1667, 0.3528], ["H", 0.3333, 0.5, 0.3528], ["H", 0.5, 0.8333, 0.3528], ["H", 0.5, 0.3333, 0.3528], ["H", 0.6667, 0.6667, 0.3528], ["H", 0.8333, 0.0, 0.3528], ["H", 0.6667, 0.1667, 0.3528], ["H", 0.8333, 0.5, 0.3528], ["H", 0.0, 0.8333, 0.3528], ["H", 0.0, 0.3333, 0.3528], ["Si", 0.0023, 0.5062, 0.9994], ["Si", 0.1685, 0.8378, 0.0003], ["Si", 0.0027, 0.9998, 0.9999], ["Si", 0.1654, 0.3345, 0.9987], ["Si", 0.3356, 0.6723, 0.9981], ["Si", 0.337, 0.1727, 0.9977], ["Si", 0.5016, 0.5045, 0.0005], ["Si", 0.6676, 0.8362, 0.0007], ["Si", 0.4991, 0.0013, 0.9997], ["Si", 0.6709, 0.3423, 0.0015], ["Si", 0.8369, 0.6718, 0.0012], ["Si", 0.8353, 0.1725, 0.0006], ["C", 0.1698, 0.6711, 0.0136], ["C", 0.3349, 0.0049, 0.0136], ["C", 0.1684, 0.1694, 0.0131], ["C", 0.3326, 0.5029, 0.0129], ["C", 0.501, 0.8361, 0.0141], ["C", 0.5012, 0.3375, 0.0143], ["C", 0.6685, 0.6702, 0.0146], ["C", 0.8357, 0.0038, 0.0137], ["C", 0.6666, 0.1699, 0.0137], ["C", 0.8375, 0.5059, 0.0151], ["C", 0.0025, 0.836, 0.0151], ["C", 0.0019, 0.338, 0.014], ["Si", 0.1674, 0.6673, 0.0564], ["Si", 0.3336, 0.0011, 0.0564], ["Si", 0.1672, 0.1673, 0.0562], ["Si", 0.3328, 0.5004, 0.0562], ["Si", 0.4997, 0.8335, 0.0567], ["Si", 0.4997, 0.3337, 0.0568], ["Si", 0.6668, 0.6671, 0.0571], ["Si", 0.8339, 0.0007, 0.0566], ["Si", 0.6663, 0.1669, 0.0567], ["Si", 0.8343, 0.5011, 0.0572], ["Si", 0.0006, 0.8338, 0.0572], ["Si", 0.0007, 0.3342, 0.0566], ["C", 0.1667, 0.5, 0.0709], ["C", 0.3333, 0.8333, 0.0709], ["C", 0.1667, 1.0, 0.0709], ["C", 0.3333, 0.3333, 0.0709], ["C", 0.5, 0.6667, 0.0709], ["C", 0.5, 0.1667, 0.0709], ["C", 0.6667, 0.5, 0.0709], ["C", 0.8333, 0.8333, 0.0709], ["C", 0.6667, 1.0, 0.0709], ["C", 0.8333, 0.3333, 0.0709], ["C", 0.0, 0.6667, 0.0709], ["C", 0.0, 0.1667, 0.0709], ["Si", 0.1667, 0.5, 0.1137], ["Si", 0.3333, 0.8333, 0.1137], ["Si", 0.1667, 1.0, 0.1137], ["Si", 0.3333, 0.3333, 0.1137], ["Si", 0.5, 0.6667, 0.1137], ["Si", 0.5, 0.1667, 0.1137], ["Si", 0.6667, 0.5, 0.1137], ["Si", 0.8333, 0.8333, 0.1137], ["Si", 0.6667, 1.0, 0.1137], ["Si", 0.8333, 0.3333, 0.1137], ["Si", 0.0, 0.6667, 0.1137], ["Si", 0.0, 0.1667, 0.1137], ["C", 0.1667, 0.6667, 0.1279], ["C", 0.3333, 0.0, 0.1279], ["C", 0.1667, 0.1667, 0.1279], ["C", 0.3333, 0.5, 0.1279], ["C", 0.5, 0.8333, 0.1279], ["C", 0.5, 0.3333, 0.1279], ["C", 0.6667, 0.6667, 0.1279], ["C", 0.8333, 0.0, 0.1279], ["C", 0.6667, 0.1667, 0.1279], ["C", 0.8333, 0.5, 0.1279], ["C", 0.0, 0.8333, 0.1279], ["C", 0.0, 0.3333, 0.1279], ["Si", 0.1667, 0.6667, 0.1705], ["Si", 0.3333, 0.0, 0.1705], ["Si", 0.1667, 0.1667, 0.1705], ["Si", 0.3333, 0.5, 0.1705], ["Si", 0.5, 0.8333, 0.1705], ["Si", 0.5, 0.3333, 0.1705], ["Si", 0.6667, 0.6667, 0.1705], ["Si", 0.8333, 0.0, 0.1705], ["Si", 0.6667, 0.1667, 0.1705], ["Si", 0.8333, 0.5, 0.1705], ["Si", 0.0, 0.8333, 0.1705], ["Si", 0.0, 0.3333, 0.1705], ["C", 1.0, 0.5, 0.1846], ["C", 0.1667, 0.8333, 0.1846], ["C", 0.0, 0.0, 0.1846], ["C", 0.1667, 0.3333, 0.1846], ["C", 0.3333, 0.6667, 0.1846], ["C", 0.3333, 0.1667, 0.1846], ["C", 0.5, 0.5, 0.1846], ["C", 0.6667, 0.8333, 0.1846], ["C", 0.5, 1.0, 0.1846], ["C", 0.6667, 0.3333, 0.1846], ["C", 0.8333, 0.6667, 0.1846], ["C", 0.8333, 0.1667, 0.1846], ["Si", 1.0, 0.5, 0.2273], ["Si", 0.1667, 0.8333, 0.2273], ["Si", 0.0, 0.0, 0.2273], ["Si", 0.1667, 0.3333, 0.2273], ["Si", 0.3333, 0.6667, 0.2273], ["Si", 0.3333, 0.1667, 0.2273], ["Si", 0.5, 0.5, 0.2273], ["Si", 0.6667, 0.8333, 0.2273], ["Si", 0.5, 1.0, 0.2273], ["Si", 0.6667, 0.3333, 0.2273], ["Si", 0.8333, 0.6667, 0.2273], ["Si", 0.8333, 0.1667, 0.2273], ["C", 0.1667, 0.6667, 0.2416], ["C", 0.3333, 0.0, 0.2416], ["C", 0.1667, 0.1667, 0.2416], ["C", 0.3333, 0.5, 0.2416], ["C", 0.5, 0.8333, 0.2416], ["C", 0.5, 0.3333, 0.2416], ["C", 0.6667, 0.6667, 0.2416], ["C", 0.8333, 0.0, 0.2416], ["C", 0.6667, 0.1667, 0.2416], ["C", 0.8333, 0.5, 0.2416], ["C", 0.0, 0.8333, 0.2416], ["C", 0.0, 0.3333, 0.2416], ["H", 0.1667, 0.6667, 0.2657], ["H", 0.3333, 0.0, 0.2657], ["H", 0.1667, 0.1667, 0.2657], ["H", 0.3333, 0.5, 0.2657], ["H", 0.5, 0.8333, 0.2657], ["H", 0.5, 0.3333, 0.2657], ["H", 0.6667, 0.6667, 0.2657], ["H", 0.8333, 0.0, 0.2657], ["H", 0.6667, 0.1667, 0.2657], ["H", 0.8333, 0.5, 0.2657], ["H", 0.0, 0.8333, 0.2657], ["H", 0.0, 0.3333, 0.2657], ["O", 0.7093, 0.9647, 0.7789], ["Y", 0.3317, 0.9038, 0.6835], ["Sc", 0.0216, 0.8013, 0.7438], ["Sc", 0.6896, 0.1346, 0.6861], ["O", 0.8351, 0.605, 0.7664], ["Sc", 0.2895, 0.8638, 0.8078], ["O", 0.1585, 0.3308, 0.961], ["O", 0.1249, 0.7139, 0.8401], ["O", 0.3791, 0.5507, 0.8448], ["O", 0.134, 0.7698, 0.9036], ["O", 0.3766, 0.7784, 0.7156], ["O", 0.2049, 0.4745, 0.7148], ["O", 0.5723, 0.342, 0.7597], ["O", 0.8513, 0.1769, 0.6559], ["Y", 0.5196, 0.2314, 0.8027], ["O", 0.5827, 0.3444, 0.9095], ["O", 0.6329, 0.8122, 0.6552], ["O", 0.5158, 0.1131, 0.7126], ["Y", 0.7666, 0.7753, 0.6845], ["Sc", 0.317, 0.8501, 0.9322], ["O", 0.3804, 0.749, 0.7807], ["O", 0.8406, 0.6757, 0.964], ["O", 0.1798, 0.4293, 0.8989], ["O", 0.6889, 0.8576, 0.9016], ["Sc", 0.0011, 0.8091, 0.9336], ["O", 0.0095, 0.6319, 0.7184], ["Sc", 0.8713, 0.5198, 0.6829], ["Sc", 0.3818, 0.1458, 0.7419], ["O", 0.8229, 0.5772, 0.8379], ["O", 0.0649, 0.4248, 0.8414], ["O", 0.9489, 0.8625, 0.8392], ["O", 0.3467, 0.1884, 0.9612], ["Sc", 0.8736, 0.01, 0.7455], ["O", 0.6823, 0.3619, 0.9649], ["O", 0.0022, 0.5086, 0.9627], ["O", 0.213, 0.967, 0.7212], ["Y", 0.5841, 0.9588, 0.8783], ["Y", 0.5356, 0.935, 0.7476], ["O", 0.4326, 0.0326, 0.7766], ["O", 0.5232, 0.5473, 0.9085], ["O", 0.3417, 0.1631, 0.6577], ["Y", 0.8092, 0.3953, 0.7488], ["O", 0.5864, 0.6684, 0.7202], ["Sc", 0.1121, 0.0621, 0.8051], ["Sc", 0.1988, 0.3519, 0.8576], ["O", 0.1514, 0.8457, 0.6551], ["O", 0.3466, 0.2828, 0.7149], ["Sc", 0.0285, 0.3347, 0.6853], ["Y", 0.1359, 0.0824, 0.6882], ["Sc", 0.8986, 0.9759, 0.8654], ["Y", 0.1914, 0.6365, 0.7458], ["Y", 0.838, 0.0009, 0.935], ["O", 0.5006, 0.4953, 0.658], ["Y", 0.3338, 0.3389, 0.9285], ["Y", 0.8506, 0.1519, 0.8096], ["Sc", 0.3652, 0.1252, 0.8699], ["O", 0.667, 0.8352, 0.9635], ["Y", 0.5306, 0.7541, 0.8134], ["O", 0.0323, 0.18, 0.7161], ["Sc", 0.5126, 0.3402, 0.6832], ["O", 0.2867, 0.2467, 0.8828], ["O", 0.8274, 0.6302, 0.902], ["O", 0.9811, 0.9434, 0.9033], ["O", 0.8358, 0.1786, 0.9634], ["O", 0.9649, 0.8997, 0.7779], ["O", 0.283, 0.2022, 0.7783], ["O", 0.7282, 0.9655, 0.8415], ["O", 0.9651, 0.9712, 0.6556], ["O", 0.0405, 0.149, 0.8397], ["O", 0.849, 0.3287, 0.7051], ["Sc", 0.9832, 0.7321, 0.8679], ["O", 0.9969, 0.9801, 0.9632], ["O", 0.28, 0.0388, 0.8284], ["O", 0.6737, 0.3318, 0.6571], ["O", 0.0079, 0.4877, 0.6558], ["O", 0.0073, 0.1592, 0.7782], ["O", 0.7224, 0.012, 0.7165], ["O", 0.4071, 0.767, 0.9041], ["O", 0.4207, 0.8483, 0.8417], ["O", 0.5367, 0.2796, 0.8495], ["O", 0.326, 0.6979, 0.655], ["Y", 0.9809, 0.5197, 0.8118], ["O", 0.1222, 0.7507, 0.7792], ["Sc", 0.5184, 0.7047, 0.9308], ["Y", 0.4034, 0.6089, 0.6887], ["O", 0.4388, 0.0331, 0.9016], ["O", 0.8361, 0.6548, 0.6551], ["O", 0.6966, 0.488, 0.709], ["O", 0.9275, 0.8892, 0.718], ["Y", 0.618, 0.1855, 0.9327], ["Sc", 0.6807, 0.52, 0.9368], ["Sc", 0.8355, 0.7194, 0.8033], ["O", 0.0323, 0.4394, 0.769], ["O", 0.5236, 0.013, 0.6548], ["O", 0.5079, 0.5142, 0.9633], ["O", 0.1667, 0.8411, 0.9631], ["Sc", 0.6311, 0.5517, 0.7493], ["O", 0.3471, 0.6888, 0.961], ["Y", 0.622, 0.4895, 0.8702], ["O", 0.7608, 0.2941, 0.7981], ["Y", 0.0056, 0.3635, 0.9317], ["Y", 0.1828, 0.3129, 0.7498], ["Y", 0.2508, 0.6454, 0.8678], ["O", 0.7882, 0.1605, 0.9063], ["O", 0.4907, 0.9962, 0.9624], ["O", 0.1688, 0.3204, 0.6571], ["O", 0.6297, 0.638, 0.793]]}, "structure_after_r2scan": {"lattice_angstrom": [[9.228, 5.328, 0.0], [-9.228, 5.328, 0.0], [0.0, 0.0, 44.305]], "sites_fractional": [["Si", 0.0005, 0.4939, 0.6193], ["Si", 0.1622, 0.8343, 0.6189], ["Si", 0.9916, 0.994, 0.6183], ["Si", 0.1675, 0.3316, 0.6194], ["Si", 0.3315, 0.6692, 0.6182], ["Si", 0.3316, 0.1632, 0.6188], ["Si", 0.5005, 0.4988, 0.6192], ["Si", 0.6629, 0.8346, 0.6185], ["Si", 0.5004, 0.999, 0.6179], ["Si", 0.6662, 0.3302, 0.6185], ["Si", 0.8336, 0.6622, 0.6196], ["Si", 0.8348, 0.1635, 0.6176], ["C", 0.1632, 0.6657, 0.6051], ["C", 0.3326, 0.9984, 0.6045], ["C", 0.1643, 0.1634, 0.6053], ["C", 0.3339, 0.5003, 0.6055], ["C", 0.4976, 0.8324, 0.6036], ["C", 0.499, 0.3317, 0.605], ["C", 0.6668, 0.666, 0.6058], ["C", 0.8297, 0.9971, 0.6033], ["C", 0.6674, 0.1656, 0.6045], ["C", 0.8337, 0.4967, 0.605], ["C", 0.996, 0.8298, 0.6043], ["C", 0.0017, 0.3306, 0.6043], ["Si", 0.1656, 0.6666, 0.5621], ["Si", 0.333, 0.9996, 0.5619], ["Si", 0.166, 0.166, 0.5622], ["Si", 0.3335, 0.5, 0.5622], ["Si", 0.4996, 0.8332, 0.5615], ["Si", 0.4997, 0.3331, 0.562], ["Si", 0.6669, 0.6667, 0.5623], ["Si", 0.8326, 0.9993, 0.5614], ["Si", 0.6668, 0.1665, 0.5617], ["Si", 0.8337, 0.4996, 0.5621], ["Si", 0.999, 0.8323, 0.5619], ["Si", 0.0005, 0.3328, 0.5618], ["C", 0.1667, 0.5, 0.5476], ["C", 0.3333, 0.8333, 0.5476], ["C", 0.1667, 1.0, 0.5476], ["C", 0.3333, 0.3333, 0.5476], ["C", 0.5, 0.6667, 0.5476], ["C", 0.5, 0.1667, 0.5476], ["C", 0.6667, 0.5, 0.5476], ["C", 0.8333, 0.8333, 0.5476], ["C", 0.6667, 1.0, 0.5476], ["C", 0.8333, 0.3333, 0.5476], ["C", 0.0, 0.6667, 0.5476], ["C", 0.0, 0.1667, 0.5476], ["Si", 0.1667, 0.5, 0.5049], ["Si", 0.3333, 0.8333, 0.5049], ["Si", 0.1667, 1.0, 0.5049], ["Si", 0.3333, 0.3333, 0.5049], ["Si", 0.5, 0.6667, 0.5049], ["Si", 0.5, 0.1667, 0.5049], ["Si", 0.6667, 0.5, 0.5049], ["Si", 0.8333, 0.8333, 0.5049], ["Si", 0.6667, 1.0, 0.5049], ["Si", 0.8333, 0.3333, 0.5049], ["Si", 0.0, 0.6667, 0.5049], ["Si", 0.0, 0.1667, 0.5049], ["C", 0.1667, 0.6667, 0.4906], ["C", 0.3333, 0.0, 0.4906], ["C", 0.1667, 0.1667, 0.4906], ["C", 0.3333, 0.5, 0.4906], ["C", 0.5, 0.8333, 0.4906], ["C", 0.5, 0.3333, 0.4906], ["C", 0.6667, 0.6667, 0.4906], ["C", 0.8333, 0.0, 0.4906], ["C", 0.6667, 0.1667, 0.4906], ["C", 0.8333, 0.5, 0.4906], ["C", 0.0, 0.8333, 0.4906], ["C", 0.0, 0.3333, 0.4906], ["Si", 0.1667, 0.6667, 0.448], ["Si", 0.3333, 0.0, 0.448], ["Si", 0.1667, 0.1667, 0.448], ["Si", 0.3333, 0.5, 0.448], ["Si", 0.5, 0.8333, 0.448], ["Si", 0.5, 0.3333, 0.448], ["Si", 0.6667, 0.6667, 0.448], ["Si", 0.8333, 0.0, 0.448], ["Si", 0.6667, 0.1667, 0.448], ["Si", 0.8333, 0.5, 0.448], ["Si", 0.0, 0.8333, 0.448], ["Si", 0.0, 0.3333, 0.448], ["C", 1.0, 0.5, 0.434], ["C", 0.1667, 0.8333, 0.434], ["C", 0.0, 0.0, 0.434], ["C", 0.1667, 0.3333, 0.434], ["C", 0.3333, 0.6667, 0.434], ["C", 0.3333, 0.1667, 0.434], ["C", 0.5, 0.5, 0.434], ["C", 0.6667, 0.8333, 0.434], ["C", 0.5, 1.0, 0.434], ["C", 0.6667, 0.3333, 0.434], ["C", 0.8333, 0.6667, 0.434], ["C", 0.8333, 0.1667, 0.434], ["Si", 1.0, 0.5, 0.3912], ["Si", 0.1667, 0.8333, 0.3912], ["Si", 0.0, 0.0, 0.3912], ["Si", 0.1667, 0.3333, 0.3912], ["Si", 0.3333, 0.6667, 0.3912], ["Si", 0.3333, 0.1667, 0.3912], ["Si", 0.5, 0.5, 0.3912], ["Si", 0.6667, 0.8333, 0.3912], ["Si", 0.5, 1.0, 0.3912], ["Si", 0.6667, 0.3333, 0.3912], ["Si", 0.8333, 0.6667, 0.3912], ["Si", 0.8333, 0.1667, 0.3912], ["C", 0.1667, 0.6667, 0.377], ["C", 0.3333, 0.0, 0.377], ["C", 0.1667, 0.1667, 0.377], ["C", 0.3333, 0.5, 0.377], ["C", 0.5, 0.8333, 0.377], ["C", 0.5, 0.3333, 0.377], ["C", 0.6667, 0.6667, 0.377], ["C", 0.8333, 0.0, 0.377], ["C", 0.6667, 0.1667, 0.377], ["C", 0.8333, 0.5, 0.377], ["C", 0.0, 0.8333, 0.377], ["C", 0.0, 0.3333, 0.377], ["H", 0.1667, 0.6667, 0.3528], ["H", 0.3333, 0.0, 0.3528], ["H", 0.1667, 0.1667, 0.3528], ["H", 0.3333, 0.5, 0.3528], ["H", 0.5, 0.8333, 0.3528], ["H", 0.5, 0.3333, 0.3528], ["H", 0.6667, 0.6667, 0.3528], ["H", 0.8333, 0.0, 0.3528], ["H", 0.6667, 0.1667, 0.3528], ["H", 0.8333, 0.5, 0.3528], ["H", 0.0, 0.8333, 0.3528], ["H", 0.0, 0.3333, 0.3528], ["Si", 0.0016, 0.5043, 0.9994], ["Si", 0.1669, 0.8352, 0.0005], ["Si", 0.0014, 0.9974, 0.9998], ["Si", 0.1652, 0.3319, 0.9987], ["Si", 0.3344, 0.6687, 0.9985], ["Si", 0.3362, 0.1693, 0.9981], ["Si", 0.5006, 0.5017, 0.0004], ["Si", 0.6662, 0.8336, 0.0008], ["Si", 0.4963, 0.9967, 0.0], ["Si", 0.6701, 0.339, 0.0012], ["Si", 0.8348, 0.6687, 0.0008], ["Si", 0.834, 0.169, 0.0006], ["C", 0.169, 0.6689, 0.0136], ["C", 0.3334, 0.002, 0.0138], ["C", 0.1676, 0.167, 0.0129], ["C", 0.3321, 0.5002, 0.0129], ["C", 0.4999, 0.8331, 0.0142], ["C", 0.5011, 0.3354, 0.0141], ["C", 0.6673, 0.6678, 0.0144], ["C", 0.8346, 0.0012, 0.0137], ["C", 0.6652, 0.1668, 0.0134], ["C", 0.8362, 0.5033, 0.0147], ["C", 0.0007, 0.8332, 0.0148], ["C", 0.0012, 0.3357, 0.0136], ["Si", 0.1672, 0.6669, 0.0565], ["Si", 0.3332, 0.0005, 0.0565], ["Si", 0.1669, 0.1667, 0.0561], ["Si", 0.3327, 0.4999, 0.0562], ["Si", 0.4996, 0.833, 0.0568], ["Si", 0.4997, 0.3334, 0.0567], ["Si", 0.6667, 0.6666, 0.0569], ["Si", 0.8337, 0.0002, 0.0566], ["Si", 0.666, 0.1664, 0.0566], ["Si", 0.8341, 0.5008, 0.057], ["Si", 0.0002, 0.8331, 0.0571], ["Si", 0.0005, 0.3338, 0.0565], ["C", 0.1667, 0.5, 0.0709], ["C", 0.3333, 0.8333, 0.0709], ["C", 0.1667, 1.0, 0.0709], ["C", 0.3333, 0.3333, 0.0709], ["C", 0.5, 0.6667, 0.0709], ["C", 0.5, 0.1667, 0.0709], ["C", 0.6667, 0.5, 0.0709], ["C", 0.8333, 0.8333, 0.0709], ["C", 0.6667, 1.0, 0.0709], ["C", 0.8333, 0.3333, 0.0709], ["C", 0.0, 0.6667, 0.0709], ["C", 0.0, 0.1667, 0.0709], ["Si", 0.1667, 0.5, 0.1137], ["Si", 0.3333, 0.8333, 0.1137], ["Si", 0.1667, 1.0, 0.1137], ["Si", 0.3333, 0.3333, 0.1137], ["Si", 0.5, 0.6667, 0.1137], ["Si", 0.5, 0.1667, 0.1137], ["Si", 0.6667, 0.5, 0.1137], ["Si", 0.8333, 0.8333, 0.1137], ["Si", 0.6667, 1.0, 0.1137], ["Si", 0.8333, 0.3333, 0.1137], ["Si", 0.0, 0.6667, 0.1137], ["Si", 0.0, 0.1667, 0.1137], ["C", 0.1667, 0.6667, 0.1279], ["C", 0.3333, 0.0, 0.1279], ["C", 0.1667, 0.1667, 0.1279], ["C", 0.3333, 0.5, 0.1279], ["C", 0.5, 0.8333, 0.1279], ["C", 0.5, 0.3333, 0.1279], ["C", 0.6667, 0.6667, 0.1279], ["C", 0.8333, 0.0, 0.1279], ["C", 0.6667, 0.1667, 0.1279], ["C", 0.8333, 0.5, 0.1279], ["C", 0.0, 0.8333, 0.1279], ["C", 0.0, 0.3333, 0.1279], ["Si", 0.1667, 0.6667, 0.1705], ["Si", 0.3333, 0.0, 0.1705], ["Si", 0.1667, 0.1667, 0.1705], ["Si", 0.3333, 0.5, 0.1705], ["Si", 0.5, 0.8333, 0.1705], ["Si", 0.5, 0.3333, 0.1705], ["Si", 0.6667, 0.6667, 0.1705], ["Si", 0.8333, 0.0, 0.1705], ["Si", 0.6667, 0.1667, 0.1705], ["Si", 0.8333, 0.5, 0.1705], ["Si", 0.0, 0.8333, 0.1705], ["Si", 0.0, 0.3333, 0.1705], ["C", 1.0, 0.5, 0.1846], ["C", 0.1667, 0.8333, 0.1846], ["C", 0.0, 0.0, 0.1846], ["C", 0.1667, 0.3333, 0.1846], ["C", 0.3333, 0.6667, 0.1846], ["C", 0.3333, 0.1667, 0.1846], ["C", 0.5, 0.5, 0.1846], ["C", 0.6667, 0.8333, 0.1846], ["C", 0.5, 1.0, 0.1846], ["C", 0.6667, 0.3333, 0.1846], ["C", 0.8333, 0.6667, 0.1846], ["C", 0.8333, 0.1667, 0.1846], ["Si", 1.0, 0.5, 0.2273], ["Si", 0.1667, 0.8333, 0.2273], ["Si", 0.0, 0.0, 0.2273], ["Si", 0.1667, 0.3333, 0.2273], ["Si", 0.3333, 0.6667, 0.2273], ["Si", 0.3333, 0.1667, 0.2273], ["Si", 0.5, 0.5, 0.2273], ["Si", 0.6667, 0.8333, 0.2273], ["Si", 0.5, 1.0, 0.2273], ["Si", 0.6667, 0.3333, 0.2273], ["Si", 0.8333, 0.6667, 0.2273], ["Si", 0.8333, 0.1667, 0.2273], ["C", 0.1667, 0.6667, 0.2416], ["C", 0.3333, 0.0, 0.2416], ["C", 0.1667, 0.1667, 0.2416], ["C", 0.3333, 0.5, 0.2416], ["C", 0.5, 0.8333, 0.2416], ["C", 0.5, 0.3333, 0.2416], ["C", 0.6667, 0.6667, 0.2416], ["C", 0.8333, 0.0, 0.2416], ["C", 0.6667, 0.1667, 0.2416], ["C", 0.8333, 0.5, 0.2416], ["C", 0.0, 0.8333, 0.2416], ["C", 0.0, 0.3333, 0.2416], ["H", 0.1667, 0.6667, 0.2657], ["H", 0.3333, 0.0, 0.2657], ["H", 0.1667, 0.1667, 0.2657], ["H", 0.3333, 0.5, 0.2657], ["H", 0.5, 0.8333, 0.2657], ["H", 0.5, 0.3333, 0.2657], ["H", 0.6667, 0.6667, 0.2657], ["H", 0.8333, 0.0, 0.2657], ["H", 0.6667, 0.1667, 0.2657], ["H", 0.8333, 0.5, 0.2657], ["H", 0.0, 0.8333, 0.2657], ["H", 0.0, 0.3333, 0.2657], ["O", 0.6943, 0.9091, 0.7787], ["Y", 0.3231, 0.8519, 0.6847], ["Sc", 0.0002, 0.7427, 0.7442], ["Sc", 0.676, 0.0588, 0.6855], ["O", 0.8123, 0.5512, 0.7674], ["Sc", 0.2716, 0.8119, 0.8086], ["O", 0.159, 0.3277, 0.9608], ["O", 0.1067, 0.6486, 0.8421], ["O", 0.3494, 0.5062, 0.8443], ["O", 0.1254, 0.7545, 0.904], ["O", 0.3479, 0.7128, 0.7168], ["O", 0.1695, 0.4113, 0.7173], ["O", 0.5507, 0.288, 0.7602], ["O", 0.841, 0.1585, 0.6546], ["Y", 0.5008, 0.1774, 0.8034], ["O", 0.5643, 0.3272, 0.9107], ["O", 0.6532, 0.8417, 0.6552], ["O", 0.5043, 0.0348, 0.7156], ["Y", 0.7187, 0.7357, 0.6869], ["Sc", 0.3106, 0.8343, 0.9333], ["O", 0.3619, 0.6971, 0.7822], ["O", 0.8345, 0.6699, 0.9633], ["O", 0.1541, 0.4041, 0.8967], ["O", 0.687, 0.8429, 0.9012], ["Sc", 0.9995, 0.8033, 0.934], ["O", 0.9873, 0.5721, 0.7201], ["Sc", 0.8517, 0.4883, 0.6824], ["Sc", 0.3709, 0.0874, 0.742], ["O", 0.8005, 0.5254, 0.8387], ["O", 0.0066, 0.3288, 0.837], ["O", 0.9246, 0.8075, 0.8405], ["O", 0.3478, 0.1809, 0.9615], ["Sc", 0.8598, 0.9504, 0.7468], ["O", 0.6811, 0.3544, 0.9642], ["O", 0.0027, 0.5079, 0.9626], ["O", 0.1967, 0.9083, 0.7221], ["Y", 0.5811, 0.9454, 0.8784], ["Y", 0.5161, 0.8727, 0.748], ["O", 0.4147, 0.9759, 0.7776], ["O", 0.5106, 0.5335, 0.9071], ["O", 0.3344, 0.1643, 0.6562], ["Y", 0.7879, 0.3421, 0.748], ["O", 0.5344, 0.5835, 0.719], ["Sc", 0.0955, 0.0082, 0.8051], ["Sc", 0.1699, 0.3093, 0.8572], ["O", 0.1598, 0.8505, 0.6558], ["O", 0.3316, 0.2244, 0.7147], ["Sc", 0.0033, 0.2774, 0.6865], ["Y", 0.1321, 0.0242, 0.6869], ["Sc", 0.8806, 0.9308, 0.8657], ["Y", 0.1678, 0.5772, 0.7485], ["Y", 0.8333, 0.993, 0.9346], ["O", 0.5029, 0.495, 0.6575], ["Y", 0.3288, 0.3228, 0.9286], ["Y", 0.8528, 0.1221, 0.8098], ["Sc", 0.3333, 0.0837, 0.8706], ["O", 0.664, 0.8307, 0.9634], ["Y", 0.525, 0.7236, 0.8137], ["O", 0.0167, 0.1184, 0.7148], ["Sc", 0.5015, 0.3258, 0.6819], ["O", 0.2745, 0.2238, 0.8834], ["O", 0.8138, 0.6046, 0.9011], ["O", 0.9769, 0.9356, 0.9044], ["O", 0.8344, 0.1725, 0.9632], ["O", 0.9454, 0.8455, 0.7782], ["O", 0.2668, 0.1384, 0.7777], ["O", 0.7186, 0.9367, 0.8415], ["O", 0.9731, 0.9812, 0.6546], ["O", 0.0342, 0.096, 0.8398], ["O", 0.8211, 0.2616, 0.7053], ["Sc", 0.9678, 0.6822, 0.8682], ["O", 0.9943, 0.9774, 0.9631], ["O", 0.256, 0.9827, 0.8297], ["O", 0.6643, 0.3308, 0.656], ["O", 0.9969, 0.4747, 0.6563], ["O", 0.9977, 0.108, 0.7775], ["O", 0.7011, 0.9255, 0.7152], ["O", 0.4064, 0.7547, 0.905], ["O", 0.4136, 0.815, 0.8421], ["O", 0.508, 0.2344, 0.8502], ["O", 0.3295, 0.6802, 0.6551], ["Y", 0.9506, 0.4636, 0.8126], ["O", 0.1002, 0.6957, 0.7811], ["Sc", 0.5164, 0.6919, 0.932], ["Y", 0.3491, 0.5385, 0.6874], ["O", 0.4261, 0.0128, 0.902], ["O", 0.8302, 0.6469, 0.6571], ["O", 0.6795, 0.4381, 0.7109], ["O", 0.8945, 0.8158, 0.7187], ["Y", 0.6039, 0.1705, 0.9332], ["Sc", 0.6751, 0.5087, 0.9366], ["Sc", 0.8132, 0.6661, 0.8038], ["O", 0.9984, 0.3826, 0.7703], ["O", 0.5061, 0.0002, 0.6551], ["O", 0.5055, 0.5087, 0.9628], ["O", 0.164, 0.8366, 0.9632], ["Sc", 0.6077, 0.4957, 0.7502], ["O", 0.3439, 0.6802, 0.9612], ["Y", 0.595, 0.4489, 0.8698], ["O", 0.7342, 0.2389, 0.7983], ["Y", 0.9987, 0.3551, 0.9334], ["Y", 0.1731, 0.2499, 0.748], ["Y", 0.2574, 0.6199, 0.8705], ["O", 0.7666, 0.1404, 0.9065], ["O", 0.4833, 0.9845, 0.9628], ["O", 0.1733, 0.3379, 0.6569], ["O", 0.6078, 0.5887, 0.7941]]}, "definitions": "The barrier for holes is the channel's valence edge less the insulator's, and that for electrons is the insulator's conduction edge less the channel's. By our own rule, the glass's valence edge passes over one filled level for every 20 anions, which in oxides usually puts it 0.2 to 0.7 eV under the highest, and with nitrogen can put it further. Its conduction edge passes over up to as many empty levels that are spread over fewer than ten atoms.", "run_times": ["r²SCAN and HSE06 on the channel's crystal (8 atoms): 8 s on 16 vCPUs (Intel Xeon).", "melt, quench and vibrations of the glass with PET-MAD, 6 runs (100 atoms): 1,968 to 2,043 s each on 4 vCPUs (AMD EPYC).", "r²SCAN relaxation of the glass in the DFT code, 6 runs (100 atoms): 74 to 296 s each on 16 vCPUs (AMD EPYC).", "levels of the glass in the DFT code, once with HSE06 and twice with dielectric-dependent PBE0, 6 runs (100 atoms): 212 to 437 s each on 16 vCPUs (AMD EPYC, Intel Xeon).", "melt and quench of the insulator on the channel with PET-MAD, 10 runs (275 atoms): 1,069 to 1,766 s each on 16 vCPUs (AMD EPYC).", "r²SCAN relaxation of the stack in the DFT code, 10 runs (371 atoms): 182 to 312 s each on 16 vCPUs (AMD EPYC, Intel Xeon)."]}